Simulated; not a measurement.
{"formula": "Rh5B4", "space_group": "P6_3/mmc", "property": "surface energy and work function", "of": {"face": "(1 0 -1 0)", "termination": "half a plane of Rh, with Rh3B4 at 0.96 Å beneath it as cut"}, "method": {"name": "r²SCAN on a slab", "program": "dft", "known_error": "In our r²SCAN tests, work functions were 0.2 eV too low on average and up to 0.7 (37 faces of 16 crystals), and five elements' mean surface energies within 21% of measurement; compounds' are untested."}, "notes": ["The surface stress is rough: in our test on one face of a metal, it went from 0.8 to 1.9 N/m with the mesh and the thickness.", "The cut leaves half of one plane on each side, and a face that ends in a whole plane can have very different values.", "The cut breaks 26.7 Rh–Rh (2.72 to 2.83 Å) and 23.8 Rh–B (2.07 to 2.29 Å) bonds per nm², for the two new faces together.", "The slab is bare and stoichiometric. A learned potential (PET-OMat) chose its cut and starting positions, from which r²SCAN relaxed it. A reconstruction may have been missed, and no other thickness was tried."], "structure": {"cell": {"a": 3.318, "c": 20.298}, "sites": [["Rh", "2c", "1/3", "2/3", 0.25], ["Rh", "4e", 0, 0, 0.1476], ["Rh", "4f", "1/3", "2/3", 0.0474], ["B", "4f", "1/3", "2/3", 0.5859], ["B", "4f", "1/3", "2/3", 0.6963]], "relaxed_in": "r²SCAN", "starting_structure": "a measured one from the Crystallography Open Database", "slab": {"atoms": 72, "thickness_A": 11.5, "surface_cell": {"a": 3.32, "b": 20.3, "gamma": 90.0}}}, "values": {"surface_energy_J_per_m2": 2.57, "work_function_eV": 4.63, "tensile_surface_stress_averaged_over_directions_N_per_m": 4.6, "outer_atoms_move_out_from_slab_middle_A": {"Rh": -0.08}}, "ground_state": {"method": "r²SCAN", "program": "dft", "energy_above_hull_meV_per_atom": 0, "magnetic_order": "none"}, "notes_on_the_results": {"notes": ["Another cut of this face gives 2.66 J/m²."]}, "run_times": {"this_property": ["The learned potential PET-OMat, first guess at the structure, which DFT may not use (18 atoms): 8 s on 4 vCPUs (AMD EPYC).", "The learned potential PET-OMat, screening and relaxations of candidate slabs, 4 runs: from 2.0 min (at most 112 atoms, 1 face) to 7.9 min (at most 185 atoms, 7 faces) on 16 vCPUs (AMD EPYC), summing to 15 min.", "r²SCAN relaxation in a fixed cell, 4 runs (cell with vacuum): from 10 s (18 atoms, 121 k-points, 5 steps) to 2.2 min (72 atoms, 22 k-points, 6 steps) on 16 vCPUs (AMD EPYC), summing to 4.6 min.", "r²SCAN single point, 7 runs: from 9 s (18 atoms, 289 k-points, cell with vacuum) to 1.9 min (72 atoms, 51 k-points, cell with vacuum) on 16 vCPUs (AMD EPYC), summing to 6.1 min.", "Together these used 6.7 vCPU-hours.", "These runs were for 4 cuts of its faces together."]}}